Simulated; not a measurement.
{"formula": "Mn4CoRu3", "space_group": "P4/mmm", "property": "magnetic ground state among collinear orders", "method": {"name": "r²SCAN", "program": "dft", "known_error": "On metals of V to Ni other than oxides and halides in our tests, it told rightly whether a magnet has a net moment or is an antiferromagnet in 82 of 96, made strong magnets' net moments 14% too large on average, and gave moments to 13 of 22 that have no magnetic order. Its competing phases and elements may have used any of our builds. Put on one zero, their energies agreed within 0.13 meV per atom in nine of ten, but about one magnetic run in fifty ended in another state."}, "notes": ["The moments are spins alone, and a site's is that within a sphere whose radius is about 0.4 of its atom's shortest bond.", "A label such as Mn1 counts that element's sites, in the structure's order.", "The polarisation is averaged over about 0.1 eV.", "Moments that are too large can reverse the polarisation's sign, as they do in iron.", "r²SCAN puts the magnetic metals Cr, Fe and Co too low in energy beside many of their compounds, so one that has been made can seem unstable, most of all where that element is among its competing phases.", "In our tests r²SCAN made most magnetic metals' net moments too large, a few by over half. A weak moment can be several times too large, and even a large one may not be real.", "r²SCAN's large moments on Mn made several metals' volumes over 5% too large in our tests."], "caution": "Some of these results are doubtful; see the notes after them.", "structure": {"cell": {"a": 2.95, "c": 11.946}, "sites": [["Mn", "2g", 0, 0, 0.1155], ["Mn", "2g", 0, 0, 0.3727], ["Co", "1c", 0.5, 0.5, 0], ["Ru", "1d", 0.5, 0.5, 0.5], ["Ru", "2h", 0.5, 0.5, 0.2463]], "relaxed_in": "r²SCAN", "starting_structure": "a calculated one from the Alexandria database"}, "values": {"magnetic_order": "ferromagnetic", "kind_of_order_is_decided_in_this_method": true, "net_moment_μB_per_formula_unit": 13.55, "magnetisation_T": 1.52, "site_moments_μB": {"Mn1": 3.26, "Mn2": 3.36, "Co": 1.49, "Ru1": -0.23, "Ru2": -0.39}, "spin_polarisation_at_fermi_level_percent": 69, "list_of_orders": [{"order": "parallel spins", "energy_meV_per_magnetic_atom": 0}, {"order": "spins opposed in none of the Co–Mn1 pairs at 2.50 Å, all of the Mn2–Mn2 pairs at 3.04 Å and none of the Mn1–Mn2 pairs at 3.07 Å", "energy_meV_per_magnetic_atom": 23}, {"order": "spins opposed in none of the Co–Mn1 pairs at 2.50 Å, none of the Mn2–Mn2 pairs at 3.04 Å and all of the Mn1–Mn2 pairs at 3.07 Å", "energy_meV_per_magnetic_atom": 80}]}, "ground_state": {"method": "r²SCAN", "program": "dft", "energy_above_hull_meV_per_atom": 26}, "notes_on_the_results": {"notes": ["By their coarse meshes of k-points, the list's energies can be several meV off.", "The opposed moments on Ru are too small to count in the order's name, and over 0.5 μB they would make it ferrimagnetic.", "This is the lowest state found from 26 collinear starts. The list's distances and energies, per Mn or Co atom, are from rougher runs with fewer k-points, on the structure relaxed from parallel spins. With the full k-points, and relaxed only where that promised a gain, the best other state lies 25 meV per Mn or Co atom higher. The list leaves out further states, from +90 up."]}}